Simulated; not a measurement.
{"material": "Ni₃Sn₂ with Co on 2 of 12 Ni sites and Pb on 2 of 8 Sn sites", "family": "alloyed compounds of solder joints and wire bonds", "design": {"compound": "Ni3Sn2", "pad_additive": "Co", "pad_percent": 20, "solder_additive": "Pb", "solder_percent": 20}, "formula": "Ni5CoSn3Pb", "started_from": "a structure of the plain compound from a list of calculated crystals, which a learned potential may have relaxed", "space_group_of_that_start": "Pnma", "method": "r²SCAN, at 0 K, with the cell and atoms relaxed and without spin–orbit coupling", "check_against_measurements": {"summary": "For plain compounds the change of volume passed its check against diffraction, where differences between two missed by 1.6 percentage points (root mean square, 106 crystals), or 2.1 for those of Fe and Co (19). So did an additive's effect on it in alloys without Fe or Co, missing by 0.8 in 10 series. The heat was compared with calorimetry on 52 crystals, and on 11 additions, whose effects it missed by 3.7 kJ for each mole of atoms, against a bar of 2.5, and the energy above rivals is unchecked.", "properties": {"change of volume": {"bar": "missed, with an error in an additive's effect of 1.01 percentage points in alloys with Fe or Co, the only ones that missed, against a bar of 1 and 1.7 for predicting no change", "least_change_taken_as_resolved": "2.2 percentage points"}, "heat of reaction": {"bar": "missed, with an error in a change of 11 kJ for each mole of atoms, against a bar of 8 and 27 for predicting no change", "least_change_taken_as_resolved": "11.1 kJ/mol of atoms"}}}, "warnings": "The compound is in the lowest of the ordered structures that were tried, which isn't always the one that is known, and it may form only when hot or under pressure. Most measured compounds of Cu, Ni, Fe and Co give out more heat than is calculated, so a positive heat needn't mean that one doesn't form. The rivals are the elements and a list of binary compounds, calculated in the same way, with no solid solutions or ternary compounds. Phonons aren't tested.", "volume_change_on_forming_from_the_solid_elements_percent": -14.21, "heat_of_formation_kJ_per_mole_of_atoms": -10.62, "energy_above_its_rivals_kJ_per_mole_of_atoms": 8.61, "rivals_lowest_mixture_by_shares_of_the_atoms": {"Ni": 0.05, "Co": 0.1, "Pb": 0.1, "Ni3Sn2": 0.75}, "largest_move_of_an_atom_on_relaxing_angstrom": 0.09, "largest_strain_of_the_cells_shape_percent": 0.8, "passes_the_test_of_stability": false, "test_of_stability": "On relaxing, no atom moves by over 0.6 Å and the cell's shape strains by at most 12%. The crystal also lies at most 5 kJ for each mole of atoms above its rivals, or, if the compound without additives already lies above its own rivals, at most 5 kJ more than that.", "volume_cubic_angstrom_per_atom": 15.189, "density_g_per_cm3": 10.011, "structure_before_relaxing": {"cell_angstrom": [[7.1373, 0.0, 0.0], [0.0, 5.1938, 0.0], [0.0, 0.0, 8.1623]], "symbols": ["Co", "Ni", "Ni", "Ni", "Ni", "Ni", "Ni", "Ni", "Ni", "Ni", "Ni", "Co", "Pb", "Sn", "Sn", "Sn", "Sn", "Sn", "Pb", "Sn"], "fractional_positions": [[0.59195, 0.5, 0.12693], [0.40805, 0.0, 0.87307], [0.26385, 0.7458, 0.12473], [0.73615, 0.2458, 0.87527], [0.23615, 0.7542, 0.62473], [0.23615, 0.2458, 0.62473], [0.73615, 0.7542, 0.87527], [0.26385, 0.2542, 0.12473], [0.76385, 0.7458, 0.37527], [0.09195, 0.5, 0.37307], [0.76385, 0.2542, 0.37527], [0.90805, 0.0, 0.62693], [0.93929, 0.5, 0.09657], [0.40361, 0.5, 0.8592], [0.59639, 0.0, 0.1408], [0.09639, 0.0, 0.3592], [0.90361, 0.5, 0.6408], [0.43929, 0.5, 0.40343], [0.06071, 0.0, 0.90343], [0.56071, 0.0, 0.59657]]}, "structure_after_relaxing": {"cell_angstrom": [[7.18, 0.0, 0.0189], [0.0, 5.1583, 0.0], [0.0216, 0.0, 8.2022]], "symbols": ["Co", "Ni", "Ni", "Ni", "Ni", "Ni", "Ni", "Ni", "Ni", "Ni", "Ni", "Co", "Pb", "Sn", "Sn", "Sn", "Sn", "Sn", "Pb", "Sn"], "fractional_positions": [[0.59086, 0.5, 0.12451], [0.41194, 0.0, 0.87551], [0.27144, 0.74572, 0.12982], [0.72588, 0.24646, 0.86921], [0.23998, 0.7529, 0.62172], [0.23998, 0.2471, 0.62172], [0.72588, 0.75354, 0.86921], [0.27144, 0.25428, 0.12982], [0.76206, 0.7481, 0.37778], [0.09373, 0.5, 0.37978], [0.76206, 0.2519, 0.37778], [0.90489, 0.0, 0.62254], [0.9397, 0.5, 0.1], [0.40153, 0.5, 0.85954], [0.59718, 0.0, 0.14173], [0.09943, 0.0, 0.36187], [0.90074, 0.5, 0.63955], [0.44004, 0.5, 0.40027], [0.06172, 0.0, 0.89961], [0.55951, 0.0, 0.59804]]}, "additives_sites": "One ordered arrangement, the lowest that the learned potential PET-MAD found on relaxing candidates. It also gave the starting volume.", "moments_from_a_parallel_start_bohr_magnetons": [1.02, -0.06, 0.06, 0.07, 0.05, 0.05, 0.07, 0.06, 0.07, -0.07, 0.07, 1.03, -0.01, -0.01, -0.01, -0.01, -0.01, -0.01, -0.01, -0.01], "run_times": ["search of arrangements with the learned potential PET-MAD (20 atoms): 42 s on 16 vCPUs (Intel Xeon).", "r²SCAN relaxation of the cell (20 atoms): 2,173 s on 16 vCPUs (Intel Xeon).", "r²SCAN relaxation of the cell (20 atoms): 2,707 s on 60 vCPUs (Intel Xeon)."]}